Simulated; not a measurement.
{"material": "amorphous SiO₂/largely crystalline HfO₂ with an oxide layer of 75% Lu and 25% Dy", "family": "dipole layers between amorphous silica and largely crystalline hafnia", "design": {"dopant": "Dy", "codopant": "Lu", "share": 75}, "added_cations_1e14_per_cm2": {"Dy": 1.81, "Lu": 5.44}, "method": "Learned potentials made this structure. NEP89 quenched the two films, and PET-MAD relaxed them, and then, with every mass set to 25 u, melted the middle of the stack at 5000 K, held it at 3200 K for 4.5 ps, cooled it to 1400 K in 9 ps and then to 100 K, and relaxed it. r²SCAN in our DFT code at 500 eV (PAW, Γ point, dipole correction) then relaxed it for up to 12 steps, towards 0.12 eV/Å. Atoms tagged 0 stayed where the potentials put them, and those tagged 2 moved as one body. The undoped stacks' and crystalline oxides' values were calculated beforehand in our DFT code, with the same PAW files. A threshold shift is the vacuum step of a blank, which is the same stack with a layer of HfO₂, less this stack's. The learned potential is poor for open 4f shells, so it melted Y in place of Dy, and only the DFT relaxation tells the two apart. There Dy is trivalent, with its 4f electrons held in the core, so their levels are left out of the gap.", "check_against_measurements": "This method missed its check: for six elements, differences between mean shifts were 0.32 V off, where 0.25 was allowed and predicting no change gives 0.44. That supports a large change's direction, and not its size. The other quantities are unchecked. Measured with Dy alone, in other stacks: about −0.25 V from a 1 nm cap, of which an unknown share reached the interface (Van Elshocht et al., Journal of Vacuum Science and Technology B 27, 209, 2009). No measured shift was compared for Lu.", "limits": "There is no silicon channel, gate metal or fixed charge, and the layer was put at the interface by hand. The potentials have no explicit long-range electrostatics. PET-MAD's energies favour large dipoles more than r²SCAN's do, so it probably exaggerates differences between layers. The slab's free faces can set its gap. The melt's height is fixed by an assumed volume for each oxide, which the added thickness mostly repeats.", "note": "This is one small glass. Its step scatters from glass to glass by 0.6 to 1.2 V, depending on the layer, so only the mean of many is a prediction. A state's shares are as our DFT code divides it among the atoms, and another division would give other shares.", "caution": "Some of these results are doubtful; see the notes after them.", "zero_of_the_shifts": "The blank only adds HfO₂ to HfO₂, which should shift nothing, yet its vacuum step lies 0.26 ± 0.05 V from that of the stack with no layer, for an unknown cause. So the zero of these shifts is unsure by about that much, and those from the blank were mostly more negative than the measured ones.", "threshold_shift_of_all_cells_V": {"mean": -0.384, "standard_error": 0.072, "cells": 127, "mean_from_the_stack_with_no_layer": -0.117}, "r2SCAN": {"vacuum_step_hafnia_less_silica_eV": -0.81, "slab_gap_eV": 4.128, "highest_filled_state_shares": {"Si": 0.0, "O": 0.94, "Hf": 0.06, "Lu": 0.0, "Dy": 0.0}, "lowest_empty_state_shares": {"Si": 0.0, "O": 0.4, "Hf": 0.6, "Lu": 0.0, "Dy": 0.0}, "threshold_shift_V": -0.582, "largest_force_left_eV_per_angstrom": 0.046, "dopants": {"Dy": {"effective_coordination_number": 5.36, "oxygen_bond_angstrom": 2.279, "share_of_its_oxygens_on_Si": 0.45, "share_of_its_oxygens_on_Hf": 0.45}, "Lu": {"effective_coordination_number": 4.96, "oxygen_bond_angstrom": 2.208, "share_of_its_oxygens_on_Si": 0.42, "share_of_its_oxygens_on_Hf": 0.58}}, "Si_O_Si_bridges": 41, "oxygens_on_one_Si": 14, "O_O_bonds": 0}, "structure_from_the_learned_potentials": {"cell_angstrom": [10.5, 10.5, 29.0], "elements": "Si O O O O O O O O O Si Si O Si O O O O O Si O O Si Si Si O O Si O O O O O Si Si Si Si O O O Si O Si O O Si O Si O O O O O O O Si Si O O Si O Si Si O O Si O O O O O Si Hf Hf O Hf Hf O O O Hf O Hf O O O O O O O O O O O Hf Hf O O O O O O O O O O O Hf O O O Hf O Hf Hf O Hf O O Hf O Hf Hf O O Hf O O Hf O O Hf Hf O Hf O O O Hf O Hf O O Hf Lu O O O Lu O O O O O Lu Lu Dy Lu Lu O O Dy O O", "tags": "01001000000011111010000110011010001111010101011010101011001001100001111011121212221222222221112211222112122112121211121212221112211121211112122111111111111111111111", "positions_angstrom": [[1.001, 0.464, 6.201], [0.676, 9.08, 9.842], [0.733, 9.462, 5.574], [10.414, 1.648, 5.859], [0.47, 10.268, 14.468], [9.079, 9.995, 8.538], [3.467, 5.588, 7.413], [7.79, 6.24, 5.213], [2.524, 7.428, 5.588], [0.857, 7.606, 7.526], [3.625, 1.691, 6.664], [9.263, 5.832, 5.795], [5.266, 1.612, 12.42], [3.784, 9.11, 11.383], [5.42, 4.115, 11.229], [5.394, 6.387, 17.76], [6.815, 6.44, 11.738], [1.061, 4.887, 7.762], [7.564, 4.276, 12.618], [0.24, 6.236, 8.155], [2.949, 3.075, 7.151], [9.174, 3.035, 7.892], [0.988, 7.881, 5.923], [6.847, 6.22, 16.918], [2.02, 3.906, 11.092], [4.939, 6.402, 5.264], [7.831, 2.153, 5.835], [9.803, 2.195, 10.916], [0.497, 6.513, 9.766], [4.55, 7.909, 7.345], [5.001, 2.042, 9.835], [6.599, 3.22, 7.892], [0.977, 0.293, 7.806], [2.572, 4.368, 8.025], [6.901, 4.828, 11.249], [0.086, 10.322, 9.069], [1.105, 7.774, 10.693], [7.364, 8.904, 10.388], [10.41, 6.859, 5.203], [5.18, 8.397, 11.925], [3.802, 6.824, 6.38], [8.35, 2.442, 10.163], [9.294, 2.764, 6.269], [7.616, 4.742, 9.78], [5.089, 1.95, 5.997], [6.291, 7.784, 10.927], [2.667, 4.24, 9.623], [7.906, 3.385, 8.869], [0.464, 3.355, 10.964], [3.947, 0.714, 7.898], [3.168, 9.926, 12.651], [9.305, 6.053, 7.42], [0.038, 0.997, 10.155], [6.349, 5.993, 7.375], [2.125, 4.969, 12.267], [4.679, 2.627, 11.301], [7.565, 9.588, 8.868], [6.233, 4.165, 5.438], [0.591, 7.721, 15.637], [6.339, 5.727, 5.768], [6.504, 0.295, 8.643], [4.956, 0.601, 9.136], [9.297, 2.192, 16.617], [2.498, 0.951, 5.753], [7.126, 8.416, 7.849], [6.422, 2.822, 6.305], [9.533, 4.225, 5.543], [0.584, 7.806, 12.195], [5.59, 7.134, 9.63], [3.078, 2.717, 11.572], [4.339, 10.005, 10.14], [5.906, 7.376, 8.08], [3.749, 5.098, 18.293], [8.823, 3.393, 19.598], [8.206, 6.471, 17.722], [8.794, 7.0, 23.368], [5.107, 7.929, 19.586], [1.79, 8.254, 21.784], [3.502, 3.925, 20.067], [1.794, 0.279, 21.979], [3.543, 9.666, 22.268], [5.293, 8.254, 21.786], [5.662, 2.694, 19.78], [0.046, 5.85, 23.792], [3.543, 3.043, 23.739], [8.793, 5.527, 21.982], [0.043, 8.29, 23.741], [5.292, 3.003, 21.783], [7.039, 3.042, 23.738], [7.042, 8.292, 23.744], [3.544, 0.603, 23.792], [7.502, 1.796, 19.514], [0.034, 4.34, 20.172], [2.834, 6.556, 16.979], [3.543, 4.415, 22.268], [0.043, 9.665, 22.27], [10.225, 1.807, 19.672], [5.86, 1.22, 14.88], [0.044, 3.042, 23.737], [7.042, 0.603, 23.797], [1.794, 3.005, 21.783], [6.826, 7.052, 19.884], [10.472, 9.43, 20.178], [3.544, 5.852, 23.795], [4.748, 8.916, 17.773], [8.792, 8.254, 21.786], [5.295, 0.278, 21.978], [1.52, 2.99, 19.721], [1.768, 9.4, 17.98], [5.292, 5.529, 21.979], [8.74, 2.333, 15.087], [7.043, 9.665, 22.272], [3.481, 9.398, 20.081], [1.795, 6.999, 23.366], [3.547, 0.058, 18.168], [8.825, 0.816, 17.318], [8.832, 0.219, 19.34], [8.792, 0.278, 21.983], [7.1, 4.233, 20.199], [5.294, 1.75, 23.366], [1.788, 4.234, 18.079], [8.793, 1.75, 23.368], [5.293, 7.0, 23.368], [7.042, 5.853, 23.792], [4.851, 1.053, 19.174], [4.305, 7.65, 16.093], [6.384, 7.274, 15.69], [0.044, 0.602, 23.793], [1.794, 1.752, 23.366], [2.211, 1.681, 18.391], [0.25, 6.971, 18.906], [1.632, 8.227, 19.629], [7.042, 4.416, 22.268], [7.374, 9.549, 20.116], [0.044, 4.415, 22.267], [8.973, 9.042, 18.102], [5.34, 3.743, 18.174], [3.751, 1.231, 16.405], [8.645, 7.661, 19.464], [1.796, 5.53, 21.976], [4.024, 0.647, 14.321], [3.539, 8.293, 23.738], [8.792, 3.004, 21.784], [2.207, 2.727, 16.545], [6.171, 5.686, 14.077], [3.723, 4.056, 16.343], [0.381, 1.776, 16.296], [2.521, 2.108, 14.38], [5.557, 3.03, 16.143], [2.76, 7.97, 10.823], [4.151, 6.418, 14.429], [9.375, 1.826, 12.439], [9.128, 3.479, 17.571], [3.443, 6.777, 19.583], [3.053, 4.546, 14.133], [0.752, 5.971, 16.863], [7.218, 2.231, 13.387], [1.534, 8.578, 13.869], [0.299, 1.791, 14.087], [1.25, 4.29, 15.421], [6.842, 4.846, 16.016], [0.023, 9.617, 16.609], [5.221, 3.827, 14.148], [3.551, 9.271, 15.141]]}, "structure_after_r2SCAN": {"cell_angstrom": [10.5, 10.5, 29.0], "elements": "Si O O O O O O O O O Si Si O Si O O O O O Si O O Si Si Si O O Si O O O O O Si Si Si Si O O O Si O Si O O Si O Si O O O O O O O Si Si O O Si O Si Si O O Si O O O O O Si Hf Hf O Hf Hf O O O Hf O Hf O O O O O O O O O O O Hf Hf O O O O O O O O O O O Hf O O O Hf O Hf Hf O Hf O O Hf O Hf Hf O O Hf O O Hf O O Hf Hf O Hf O O O Hf O Hf O O Hf Lu O O O Lu O O O O O Lu Lu Dy Lu Lu O O Dy O O", "tags": "01001000000011111010000110011010001111010101011010101011001001100001111011121212221222222221112211222112122112121211121212221112211121211112122111111111111111111111", "positions_angstrom": [[1.001, 0.464, 6.201], [0.682, 9.088, 9.84], [0.733, 9.462, 5.574], [10.414, 1.648, 5.859], [0.626, 10.236, 14.377], [9.079, 9.995, 8.538], [3.467, 5.588, 7.413], [7.79, 6.24, 5.213], [2.524, 7.428, 5.588], [0.857, 7.606, 7.526], [3.625, 1.691, 6.664], [9.263, 5.832, 5.795], [5.312, 1.539, 12.352], [3.803, 9.078, 11.324], [5.538, 4.074, 11.205], [5.604, 6.31, 17.637], [6.876, 6.435, 11.696], [1.061, 4.887, 7.762], [7.739, 4.272, 12.523], [0.24, 6.236, 8.155], [2.949, 3.075, 7.151], [9.174, 3.035, 7.892], [0.988, 7.881, 5.923], [7.069, 6.141, 16.823], [2.068, 3.959, 11.103], [4.939, 6.402, 5.264], [7.831, 2.153, 5.835], [9.848, 2.208, 10.896], [0.48, 6.514, 9.759], [4.55, 7.909, 7.345], [4.964, 2.038, 9.812], [6.599, 3.22, 7.892], [0.977, 0.293, 7.806], [2.572, 4.368, 8.025], [7.001, 4.827, 11.208], [0.087, 10.322, 9.062], [1.106, 7.769, 10.675], [7.376, 8.905, 10.387], [10.41, 6.859, 5.203], [5.19, 8.38, 11.9], [3.802, 6.824, 6.38], [8.371, 2.466, 10.174], [9.294, 2.764, 6.269], [7.666, 4.777, 9.718], [5.089, 1.95, 5.997], [6.311, 7.774, 10.916], [2.684, 4.221, 9.614], [7.906, 3.385, 8.869], [0.525, 3.354, 11.029], [3.947, 0.714, 7.898], [3.186, 9.922, 12.558], [9.305, 6.053, 7.42], [0.082, 1.046, 10.088], [6.349, 5.993, 7.375], [2.206, 5.079, 12.214], [4.741, 2.618, 11.294], [7.565, 9.588, 8.868], [6.233, 4.165, 5.438], [0.749, 7.676, 15.527], [6.339, 5.727, 5.768], [6.504, 0.295, 8.643], [4.958, 0.593, 9.124], [9.463, 2.139, 16.476], [2.498, 0.951, 5.753], [7.126, 8.416, 7.849], [6.422, 2.822, 6.305], [9.533, 4.225, 5.543], [0.575, 7.805, 12.167], [5.598, 7.127, 9.626], [3.164, 2.82, 11.639], [4.366, 9.952, 10.08], [5.906, 7.376, 8.08], [3.944, 5.036, 18.15], [9.016, 3.323, 19.446], [8.44, 6.37, 17.616], [8.993, 6.918, 23.206], [5.338, 7.868, 19.437], [1.989, 8.173, 21.622], [3.697, 3.857, 19.913], [1.992, 0.198, 21.817], [3.742, 9.585, 22.106], [5.492, 8.173, 21.624], [5.853, 2.624, 19.63], [0.245, 5.769, 23.63], [3.742, 2.962, 23.577], [8.992, 5.446, 21.82], [0.242, 8.208, 23.579], [5.49, 2.922, 21.62], [7.238, 2.961, 23.576], [7.241, 8.211, 23.581], [3.743, 0.522, 23.63], [7.689, 1.73, 19.341], [0.229, 4.265, 20.008], [3.041, 6.497, 16.823], [3.742, 4.334, 22.106], [0.242, 9.583, 22.108], [10.417, 1.728, 19.514], [6.052, 1.093, 14.768], [0.243, 2.96, 23.575], [7.241, 0.521, 23.635], [1.992, 2.923, 21.621], [7.048, 6.988, 19.74], [10.66, 9.335, 20.014], [3.743, 5.771, 23.633], [4.957, 8.846, 17.614], [8.991, 8.173, 21.624], [5.494, 0.197, 21.816], [1.712, 2.919, 19.562], [1.968, 9.334, 17.825], [5.491, 5.448, 21.817], [8.868, 2.287, 14.966], [7.242, 9.584, 22.11], [3.682, 9.342, 19.919], [1.994, 6.918, 23.204], [3.751, -0.022, 18.022], [9.027, 0.753, 17.177], [9.004, 0.153, 19.198], [8.991, 0.197, 21.821], [7.295, 4.158, 20.04], [5.493, 1.668, 23.204], [1.985, 4.164, 17.922], [8.992, 1.669, 23.206], [5.492, 6.918, 23.206], [7.24, 5.772, 23.63], [5.066, 0.985, 18.998], [4.534, 7.571, 15.96], [6.639, 7.21, 15.596], [0.243, 0.521, 23.631], [1.993, 1.67, 23.204], [2.414, 1.608, 18.239], [0.476, 6.9, 18.748], [1.85, 8.154, 19.469], [7.241, 4.334, 22.105], [7.546, 9.48, 19.968], [0.243, 4.334, 22.105], [9.134, 8.971, 17.957], [5.524, 3.68, 18.038], [3.941, 1.149, 16.26], [8.873, 7.591, 19.332], [1.995, 5.448, 21.814], [4.198, 0.574, 14.221], [3.738, 8.212, 23.576], [8.991, 2.923, 21.622], [2.408, 2.659, 16.403], [6.43, 5.609, 14.014], [3.932, 3.98, 16.184], [0.552, 1.771, 16.152], [2.697, 2.044, 14.272], [5.768, 2.928, 16.043], [2.767, 7.94, 10.781], [4.416, 6.296, 14.322], [9.438, 1.746, 12.385], [9.304, 3.424, 17.429], [3.656, 6.724, 19.424], [3.274, 4.461, 13.997], [0.953, 5.896, 16.702], [7.31, 2.187, 13.288], [1.663, 8.542, 13.785], [0.464, 1.751, 13.962], [1.47, 4.25, 15.258], [7.051, 4.76, 15.938], [0.194, 9.556, 16.515], [5.507, 3.702, 14.036], [3.754, 9.165, 14.991]]}, "notes_on_the_results": {"known_limit": "Where our DFT code holds a lanthanide's 4f shell in the core, it uses pslibrary's PAW files with an added f projector. That projector was set by agreement with VASP, so a repeat in VASP isn't wholly independent. "}, "run_times": ["melt and quench of 2 cells with the learned potential PET-MAD, 64 runs (164 atoms): 2,667 to 5,602 s each on 4 vCPUs (AMD EPYC, Intel Xeon).", "r²SCAN relaxation in our DFT code, 127 runs (164 atoms): 112 to 2,844 s each on 16 vCPUs (AMD EPYC, Intel Xeon).", "HSE06 single point in our DFT code, 4 runs (164 atoms): 563 to 2,771 s each on 16 vCPUs (AMD EPYC, Intel Xeon)."]}